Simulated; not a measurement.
{"material": "amorphous Zr₉₀Ti₁₀ oxide", "nominal_atomic_percent": {"O": 66.67, "Ti": 3.33, "Zr": 30.0}, "how_its_cells_were_made": "The learned potential PET-MAD-S 1.6 cooled 6 melts of about 100 atoms (starting temperature 3500 to 4200 K) at 80 to 280 K/ps, with its pressure corrected to DFT's, to 45% of their starting temperature, and then to 300 K in a few ps. VASP, in r²SCAN+rVV10 without spin, then relaxed each glass's atoms and volume at 0 K. Springs kept the hot anions from pairing. So fast a quench leaves more disorder than a real glass has, and the composition may really crystallise or unmix.", "cell": "Number 6 of 6. One cell's values scatter about the glass's.", "atoms_in_the_cell": {"O": 66, "Ti": 3, "Zr": 30}, "structure": {"method": "A learned potential's quench, last relaxed in r²SCAN+rVV10 by our DFT code.", "cubic_cell_side_angstrom": 10.534, "positions_angstrom": {"O": [[0.14, 9.82, 6.81], [9.99, 4.97, 8.29], [6.39, 3.04, 4.99], [7.17, 4.3, 2.4], [5.0, 1.42, 2.88], [10.51, 7.73, 8.81], [10.33, 4.99, 2.42], [5.72, 6.87, 3.46], [8.6, 1.39, 5.41], [3.42, 0.03, 0.49], [8.35, 9.7, 0.11], [0.72, 5.22, 10.43], [9.92, 3.23, 6.65], [5.64, 6.64, 8.58], [7.96, 6.65, 8.98], [1.0, 2.94, 8.54], [9.18, 9.15, 3.12], [4.75, 4.36, 3.0], [2.8, 7.7, 8.18], [9.78, 7.25, 0.75], [8.53, 8.37, 6.06], [8.15, 6.49, 3.94], [9.57, 1.04, 8.28], [7.2, 9.19, 8.12], [6.48, 2.08, 0.03], [2.59, 10.43, 2.9], [2.84, 6.03, 3.28], [2.42, 2.46, 3.63], [7.55, 1.71, 2.44], [0.36, 10.36, 1.44], [7.34, 5.37, 6.25], [2.8, 10.19, 6.97], [6.71, 10.42, 5.87], [1.64, 8.13, 0.8], [1.2, 2.66, 0.5], [2.5, 5.11, 8.41], [8.6, 4.51, 10.47], [5.58, 1.31, 7.93], [0.14, 6.4, 6.25], [10.3, 2.35, 2.76], [6.8, 7.42, 1.09], [1.47, 1.78, 6.1], [4.4, 1.4, 5.72], [3.23, 2.02, 8.59], [3.12, 3.84, 6.35], [4.33, 9.64, 4.74], [8.88, 3.97, 4.4], [7.7, 3.35, 8.28], [4.51, 7.76, 0.14], [4.73, 5.48, 5.32], [0.49, 7.19, 3.34], [5.96, 10.25, 0.55], [6.45, 9.74, 3.13], [5.27, 7.85, 6.36], [9.06, 1.99, 0.34], [1.31, 10.0, 9.37], [2.65, 6.58, 5.98], [5.63, 4.89, 0.42], [4.7, 9.62, 8.91], [0.58, 0.45, 4.18], [0.98, 4.31, 4.88], [3.01, 5.39, 0.83], [3.99, 2.72, 0.46], [3.86, 8.15, 2.56], [5.16, 4.13, 8.01], [1.9, 8.78, 4.91]], "Ti": [[9.78, 6.21, 9.65], [7.71, 0.83, 0.8], [4.34, 2.6, 7.21]], "Zr": [[1.46, 1.47, 2.02], [5.6, 3.07, 1.71], [3.88, 7.55, 4.57], [8.98, 3.61, 1.87], [6.53, 5.11, 4.22], [1.05, 4.51, 7.01], [7.23, 7.32, 7.05], [1.18, 0.86, 7.89], [2.44, 3.84, 10.05], [9.56, 3.03, 9.11], [4.78, 1.09, 9.83], [10.02, 5.8, 4.38], [1.23, 6.24, 1.58], [4.5, 10.0, 2.23], [7.57, 8.09, 2.82], [6.72, 4.92, 9.33], [4.65, 6.35, 1.65], [2.96, 8.8, 9.86], [3.1, 4.3, 4.33], [0.63, 9.21, 3.19], [6.38, 8.49, 9.94], [2.62, 0.41, 4.95], [1.26, 8.05, 6.85], [10.31, 9.06, 10.48], [10.47, 2.33, 4.78], [6.52, 1.04, 4.27], [4.07, 5.94, 7.36], [7.95, 3.37, 6.28], [4.97, 10.0, 6.84], [8.63, 10.23, 6.84]]}}, "density": {"method": "The volume that VASP's r²SCAN+rVV10 gave after the learned potential's quench.", "known_error": "It was 4% from the measured density (root mean square) in 45 oxide glasses and dense films.", "g_per_cm3": 5.59}, "thermal_conductivity": {"method": "Calculated by the harmonic theory of Allen and Feldman, in r²SCAN+rVV10 without spin, by our plane-wave PAW DFT code. That relaxed the cell's atoms again at its volume, to 0.003 eV/Å, and found its force constants by perturbation theory, at 500 eV and Γ. They were interpolated to 4×4×4 wavevectors, with the long-ranged forces of the Born charges. A mode's diffusivity sums its couplings to the others by the heat flux, and we gave that sum's delta function a Gaussian's standard deviation of 1.2 meV, which is four spacings of the lower half of the modes. The modes have Bose–Einstein statistics, and the structure is frozen at every temperature. Anharmonicity, the long free paths of sound waves, any electrons' heat and a film's interfaces are left out.", "known_error": "It usually reads low, and it failed its check on films. For about 55 bulk oxide glasses at room temperature, it gave a median 0.8 of the measured value, and 0.65 to 1.1 for eight in ten. About a quarter of those were measured as diffusivities, which we multiplied by our own heat capacities. For 19 oxide and nitride films the median was 0.8 too, but that range was 0.5 to 1.6, and it predicted the changes between one laboratory's films no better than assuming none. In–Zn and In–Ga–Zn oxides read 0.45 to 0.75, and no oxide of Hf or Zr could be checked. Other temperatures are nearly unchecked, and the cold values can be much lower still, as Si₃N₄'s was at 100 K.", "at_300_k_w_per_m_k": 1.15, "along_x_y_and_z_at_300_k_w_per_m_k": [1.12, 1.18, 1.14], "by_temperature_w_per_m_k": {"100 K": 0.537, "150 K": 0.778, "200 K": 0.949, "250 K": 1.07, "300 K": 1.15, "400 K": 1.25, "500 K": 1.3, "600 K": 1.33}}, "dielectric_response": {"method": "Perturbation theory in r²SCAN+rVV10 by our DFT code, on a shifted 2×2×2 mesh, with the ions' part from the harmonic modes at Γ. One soft mode can dominate that part in a cell.", "known_error": "These weren't themselves checked against measurements. In 356 oxide cells both constants were a median 2% above those of a method in VASP, whose static constant erred by about 25% against measured oxides. That one was 1.6 to 1.8 times too high for five of nine films with much La or Zr, and only 0.4 to 0.6 of the four highest measured constants, those of Nb₂O₅, SrTa₂O₆, LaLuO₃ and a bismuth borate.", "electronic_dielectric_constant": 5.02, "static_dielectric_constant": 26.9, "mean_born_charges_e": {"O": -2.63, "Ti": 4.96, "Zr": 5.28}}, "notes_on_the_results": {"remarks": ["2 of the 6 melts showed Bragg peaks at first, and ended amorphous only when cooled again, faster."]}, "run_times": ["r²SCAN+rVV10 relaxation, perturbation theory with a field and Allen–Feldman sums in our DFT code (99 atoms): 499 s on 16 vCPUs (AMD EPYC)."]}